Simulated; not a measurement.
{"formula": "Mn3O5F", "space_group": "P2/m", "property": "electric field gradients and quadrupole couplings", "method": {"name": "r²SCAN+U (U = 1.7 eV on Mn)", "program": "dft", "known_error": "In our tests on 74 crystals, none a known magnet or with a U, 83 quadrupole couplings lay typically 10% from the measured ones, but small ones can be far off, and in four salts with nearly degenerate d orbitals Fe's Mössbauer splittings were mostly 1.6 to 3 times too large."}, "notes": ["The gradients are for atoms at rest. Vzz is the tensor's principal value of largest size. A coupling is the size of eQVzz/h, for the isotope's tabulated quadrupole moment Q (Stone, IAEA, INDC(NDS)-0833, 2021). A site's number counts its element's sites in the structure's order.", "The gradients are those of the magnetic state, whose order, uneven filling of the orbitals or slight distortion can give a site a gradient or an asymmetry that the structure's symmetry forbids. Where it makes a site's atoms differ, the largest is given. An NQR line leaves out the hyperfine field of that order, which would split it.", "The remaining notes are on the crystal's structure and ground state.", "r²SCAN+U can choose the wrong magnetic order, or give one to a crystal that really has none."], "caution": "Some of these results are doubtful; see the notes after them.", "structure": {"cell": {"a": 4.465, "b": 2.96, "c": 13.408, "beta": 92.03}, "sites": [["Mn", "1a", 0, 0, 0], ["Mn", "1h", 0.5, 0.5, 0.5], ["Mn", "2m", 0.02, 0, 0.6601], ["Mn", "2n", 0.479, 0.5, 0.8402], ["O", "2m", 0.2975, 0, 0.7703], ["O", "2m", 0.3127, 0, 0.1007], ["O", "2m", 0.3043, 0, 0.4345], ["O", "2n", 0.1866, 0.5, 0.9353], ["O", "2n", 0.2016, 0.5, 0.6012], ["F", "2n", 0.206, 0.5, 0.2661]], "relaxed_in": "r²SCAN+U (U = 1.7 eV on Mn)", "starting_structure": "a calculated one from the Materials Project"}, "values": {"sites": {"Mn1": {"Vzz_1e21_V_per_m2": 1.39, "asymmetry": 0.06, "Vzz_axis": "at 89° to its shortest bond (to O)", "isotope": "55Mn", "quadrupole_coupling_size_MHz": 11.1, "highest_NQR_line_MHz": 3.33}, "Mn2": {"Vzz_1e21_V_per_m2": 1.2, "asymmetry": 0.61, "Vzz_axis": "at 52° to its shortest bond (to O)", "isotope": "55Mn", "quadrupole_coupling_size_MHz": 9.55, "highest_NQR_line_MHz": 2.7}, "Mn3": {"Vzz_1e21_V_per_m2": -2.42, "asymmetry": 0.27, "Vzz_axis": "towards a neighbouring O", "isotope": "55Mn", "quadrupole_coupling_size_MHz": 19.3, "highest_NQR_line_MHz": 5.7}, "Mn4": {"Vzz_1e21_V_per_m2": 2.58, "asymmetry": 1.0, "isotope": "55Mn", "quadrupole_coupling_size_MHz": 20.5, "highest_NQR_line_MHz": 5.44}, "O1": {"Vzz_1e21_V_per_m2": -11.5, "asymmetry": 0.21, "isotope": "17O", "quadrupole_coupling_size_MHz": 7.15, "highest_NQR_line_MHz": 2.13}, "O2": {"Vzz_1e21_V_per_m2": -11.6, "asymmetry": 0.22, "isotope": "17O", "quadrupole_coupling_size_MHz": 7.15, "highest_NQR_line_MHz": 2.13}, "O3": {"Vzz_1e21_V_per_m2": -11.4, "asymmetry": 0.2, "isotope": "17O", "quadrupole_coupling_size_MHz": 7.09, "highest_NQR_line_MHz": 2.11}, "O4": {"Vzz_1e21_V_per_m2": -13.1, "asymmetry": 0.41, "isotope": "17O", "quadrupole_coupling_size_MHz": 8.11, "highest_NQR_line_MHz": 2.36}, "O5": {"Vzz_1e21_V_per_m2": -13.6, "asymmetry": 0.08, "isotope": "17O", "quadrupole_coupling_size_MHz": 8.4, "highest_NQR_line_MHz": 2.52}, "F": {"Vzz_1e21_V_per_m2": -10.7, "asymmetry": 0.76}}}, "ground_state": {"method": "r²SCAN+U", "program": "dft", "energy_above_hull_meV_per_atom": 38, "magnetic_order": "ferromagnetic"}, "notes_on_the_results": {"notes": ["At Mn1, a coarser mesh of k-points changes the gradient by 5%.", "At Mn3, a coarser mesh of k-points changes the gradient by 6%.", "By Löwdin's projections, Mn1's d orbitals hold 4.93 electrons, and dxy + dx²−y² − (dxz + dyz)/2 − dz² is −0.03, with z along the axis of Vzz; Mn3's d orbitals hold 4.96 electrons, and dxy + dx²−y² − (dxz + dyz)/2 − dz² is +0.10, with z along the axis of Vzz; Mn4's d orbitals hold 4.93 electrons, and dxy + dx²−y² − (dxz + dyz)/2 − dz² is −0.03, with z along the axis of Vzz. These counts move charge from anions to cations, so they compare only between sites with like neighbours, and to about 0.03 electron. A positive imbalance makes Vzz more positive, but uneven p orbitals, which aren't counted, often outweigh it.", "At O1, O2, O3, O4, O5 and F, a coarser mesh of k-points may change the gradient by up to a quarter, or by 0.04 × 10²¹ V/m² where it is small.", "Where the asymmetry is near 1, Vzz's sign and axis say little.", "The remaining notes are on the crystal's structure and ground state.", "The electrons with a U may settle in several states, and this is the lowest that a search found in this cell.", "The crystal comes out as a metal with its U, which suits insulators: a U favours moments, and an order of charges or orbitals that would open a gap can be missed."]}, "run_times": {"this_property": ["r²SCAN+U single point with electric field gradients, 2 runs (18 atoms, spin-polarised): 70 s (486 k-points) and 2.1 min (1,056 k-points) on 16 vCPUs (AMD EPYC).", "r²SCAN+U single point (18 atoms, 486 k-points, spin-polarised): 91 s on 16 vCPUs (AMD EPYC).", "Together these used 77 vCPU-minutes."]}}